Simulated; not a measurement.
{"pair": "O–K", "atomic_numbers": [8, 19], "series": ["Short-range repulsion between O and another atom", "Short-range repulsion between K and another atom"], "about": "The energy of two neutral atoms as they're pushed together, over that of the separate atoms in the same method. It sets how an ion scatters and slows in plasma etching, sputtering and implantation. Each value is that of the lowest electronic state found with the nuclei at rest. A real collision can be too fast to stay in that state, and can eject electrons, and in a solid the neighbours change the last few eV.", "method": "All-electron calculations in PySCF, spin-unrestricted, with scalar relativity (spin-free X2C), Gaussian nuclei, density fitting and no spin–orbit coupling. The basis is Dyall's uncontracted all-electron triple-zeta one, to which we added even-tempered diffuse functions, and d and f functions in its gaps. It has no counterpoise correction. Of the functionals, r²SCAN is the main one, and only ωB97M-V has a term for dispersion.", "search": "At each distance r²SCAN searched the spins and the numbers of filled σ, π, δ and φ orbitals, in the like double-zeta basis, with real orbitals and the symmetry C2v. It moved one electron at a time, tried the neighbouring distances' configurations and orbitals, and tried opposite spins on the two atoms. The other methods ranked up to twelve of its configurations within 2 eV of its lowest, in that basis. Its own lowest few and each of theirs were then run in the triple-zeta basis, where each method gives its lowest. They all start from r²SCAN's orbitals, so they can miss a state that it puts higher or lacks, as where Hartree–Fock would part the two spins further, or slide into another of the same symmetry. No solution's stability was tested, so one may be a saddle point, and too high. For each free atom, up to eight within 2 eV were run in every method. A d-block atom was also run from every high-spin filling of its s and d orbitals, and of their hybrids. Under about 100 eV, Hartree–Fock then made a like search of its own for the pair, and gives the lower of its two results. MP2 and CCSD(T) weren't run on that search's states.", "correlated_methods": "CCSD(T) is unrestricted MP2 in the triple-zeta basis, plus the difference between CCSD(T) and MP2 in the double-zeta one, without its highest empty orbitals. For the pair it's the lowest over the configurations that are lowest in r²SCAN, ωB97M-V or MP2. A run with an amplitude over 0.6 has broken down, and isn't counted, for the pair or for an atom. CCSD(T) also needs the same Hartree–Fock determinant in both bases. So under 100 eV it isn't given where a jump in the difference between their MP2 correlation energies suggests otherwise, as at about 0.2% of points. MP2 and CCSD(T) correlate all 27 electrons.", "formulas": "ZBL, Kr–C and Molière aren't calculations of this pair. They're the general screened Coulomb formulas that simulators of sputtering and implantation use, with the last two on Firsov's screening length, as in SDTrimSP's manual (Mutzke et al., report IPP 2019-02).", "numerical_checks": "A sample of 89 pairs was searched again, about twice as widely. Atoms with open d shells are the hardest to search, and there is one such atom in 39 of those pairs, and two in 14. Of the sample's 1845 distances, the second search was over 0.05 eV lower at 5 (at worst by 0.08 eV, for Mg–La at 2.2 Å, or 4% of its energy of 2.11 eV), and the first at 4 (at worst by 0.12 eV, for Br–Zr at 2 Å, or 7.1% of its energy of -1.67 eV). At 24 test geometries of 12 pairs, a much finer grid, exact integrals on the same density, and dropping fewer nearly dependent functions each moved r²SCAN's repulsion by at most 0.004 eV, and at most 0.7%.", "lab_check": "This sort of pair hasn't been checked against measurements, which we have only for pairs of noble gases. Pairs of noble gases missed our check against 26 curves of 14 pairs, which were fitted to the scattering of fast beams between 1954 and 1974, and mostly come from one review (Leonas, Sov. Phys. Usp. 15, 266 (1973)). At the middles of those curves, from 0.4 to 78 eV, r²SCAN's closest approach is off by a mean 5.4% (the mark was 5%, the signed mean is +3.7% and the worst 13%), CCSD(T)'s by 5.4% and the ZBL formula's by 9.7%. In its changes between pairs, of a mean 0.61 Å, r²SCAN is off by 21% (the mark was a third), with the right sign in 219 of the 222 over 0.1 Å.", "free_atoms_in_r²SCAN": {"O": {"spin": 2, "highest_filled_level_eV": -7.9}, "K": {"spin": 1, "highest_filled_level_eV": -2.59}}, "energies_eV": [{"distance_Å": 0.1, "r²SCAN": 11203.5, "LDA": 11192.6, "PBE0": 11202.9, "ωB97M-V": 11206.2, "Hartree–Fock": 11215.4, "MP2": 11204.9, "CCSD(T)": 11206.8, "ZBL": 10810.3, "Kr–C": 11199.1, "Molière": 10691.2}, {"distance_Å": 0.125, "r²SCAN": 7867.0, "LDA": 7855.5, "PBE0": 7866.3, "ωB97M-V": 7869.4, "Hartree–Fock": 7878.7, "MP2": 7868.8, "CCSD(T)": 7870.5, "ZBL": 7523.0, "Kr–C": 7815.8, "Molière": 7476.0}, {"distance_Å": 0.15, "r²SCAN": 5805.0, "LDA": 5793.6, "PBE0": 5804.5, "ωB97M-V": 5807.4, "Hartree–Fock": 5816.2, "MP2": 5807.6, "CCSD(T)": 5809.0, "ZBL": 5494.9, "Kr–C": 5732.6, "Molière": 5491.2}, {"distance_Å": 0.2, "r²SCAN": 3429.2, "LDA": 3419.4, "PBE0": 3428.8, "ωB97M-V": 3431.2, "Hartree–Fock": 3438.4, "MP2": 3431.7, "CCSD(T)": 3432.4, "ZBL": 3218.7, "Kr–C": 3401.1, "Molière": 3270.6}, {"distance_Å": 0.25, "r²SCAN": 2158.5, "LDA": 2150.3, "PBE0": 2158.1, "ωB97M-V": 2160.1, "Hartree–Fock": 2165.7, "MP2": 2160.0, "CCSD(T)": 2160.7, "ZBL": 2044.3, "Kr–C": 2197.3, "Molière": 2131.6}, {"distance_Å": 0.3, "r²SCAN": 1431.5, "LDA": 1424.2, "PBE0": 1431.2, "ωB97M-V": 1432.7, "Hartree–Fock": 1437.5, "MP2": 1432.6, "CCSD(T)": 1433.0, "ZBL": 1370.3, "Kr–C": 1500.3, "Molière": 1478.0}, {"distance_Å": 0.35, "r²SCAN": 997.1, "LDA": 990.4, "PBE0": 996.8, "ωB97M-V": 998.1, "Hartree–Fock": 1002.9, "MP2": 998.1, "CCSD(T)": 998.5, "ZBL": 955.4, "Kr–C": 1064.9, "Molière": 1072.0}, {"distance_Å": 0.4, "r²SCAN": 725.5, "LDA": 719.4, "PBE0": 725.4, "ωB97M-V": 726.6, "Hartree–Fock": 731.4, "MP2": 726.8, "CCSD(T)": 727.1, "ZBL": 686.9, "Kr–C": 778.1, "Molière": 804.0}, {"distance_Å": 0.45, "r²SCAN": 546.3, "LDA": 540.9, "PBE0": 546.2, "ωB97M-V": 547.3, "Hartree–Fock": 551.8, "MP2": 547.3, "CCSD(T)": 547.9, "ZBL": 506.3, "Kr–C": 581.5, "Molière": 618.6}, {"distance_Å": 0.5, "r²SCAN": 417.4, "LDA": 412.8, "PBE0": 417.2, "ωB97M-V": 418.1, "Hartree–Fock": 421.9, "MP2": 418.0, "CCSD(T)": 418.4, "ZBL": 380.9, "Kr–C": 442.6, "Molière": 485.4}, {"distance_Å": 0.6, "r²SCAN": 237.1, "LDA": 233.6, "PBE0": 236.9, "ωB97M-V": 237.6, "Hartree–Fock": 240.5, "MP2": 237.6, "CCSD(T)": 237.9, "ZBL": 226.5, "Kr–C": 268.0, "Molière": 311.8}, {"distance_Å": 0.7, "r²SCAN": 132.0, "LDA": 129.2, "PBE0": 131.9, "ωB97M-V": 132.4, "Hartree–Fock": 135.0, "MP2": 132.6, "CCSD(T)": 132.8, "ZBL": 141.7, "Kr–C": 170.0, "Molière": 208.3}, {"distance_Å": 0.8, "r²SCAN": 74.12, "LDA": 71.61, "PBE0": 74.09, "ωB97M-V": 74.53, "Hartree–Fock": 77.25, "MP2": 74.9, "CCSD(T)": 75.06, "ZBL": 92.07, "Kr–C": 111.8, "Molière": 142.8}, {"distance_Å": 0.9, "r²SCAN": 42.28, "LDA": 39.99, "PBE0": 42.28, "ωB97M-V": 42.67, "Hartree–Fock": 45.75, "MP2": 43.14, "CCSD(T)": 43.31, "ZBL": 61.62, "Kr–C": 75.66, "Molière": 99.76}, {"distance_Å": 1.0, "r²SCAN": 24.63, "LDA": 22.5, "PBE0": 24.64, "ωB97M-V": 24.98, "Hartree–Fock": 28.34, "MP2": 25.17, "CCSD(T)": 25.57, "ZBL": 42.21, "Kr–C": 52.42, "Molière": 70.65}, {"distance_Å": 1.1, "r²SCAN": 14.67, "LDA": 12.72, "PBE0": 14.71, "ωB97M-V": 15.0, "Hartree–Fock": 18.42, "MP2": 15.2, "CCSD(T)": 15.58, "ZBL": 29.48, "Kr–C": 37.02, "Molière": 50.56}, {"distance_Å": 1.2, "r²SCAN": 8.854, "LDA": 7.07, "PBE0": 8.951, "ωB97M-V": 9.183, "Hartree–Fock": 12.64, "MP2": 9.369, "CCSD(T)": 9.751, "ZBL": 20.93, "Kr–C": 26.55, "Molière": 36.51}, {"distance_Å": 1.3, "r²SCAN": 5.2, "LDA": 3.567, "PBE0": 5.36, "ωB97M-V": 5.542, "Hartree–Fock": 9.003, "MP2": 5.709, "CCSD(T)": 6.072, "ZBL": 15.07, "Kr–C": 19.28, "Molière": 26.54}, {"distance_Å": 1.4, "r²SCAN": 2.671, "LDA": 1.188, "PBE0": 2.878, "ωB97M-V": 3.014, "Hartree–Fock": 6.335, "MP2": 3.19, "CCSD(T)": 3.486, "ZBL": 10.99, "Kr–C": 14.15, "Molière": 19.42}, {"distance_Å": 1.5, "r²SCAN": 0.794, "LDA": -0.523, "PBE0": 1.024, "ωB97M-V": 1.11, "Hartree–Fock": 4.142, "MP2": 1.305, "CCSD(T)": 1.518, "ZBL": 8.115, "Kr–C": 10.48, "Molière": 14.28}, {"distance_Å": 1.6, "r²SCAN": -0.607, "LDA": -1.751, "PBE0": -0.368, "ωB97M-V": -0.336, "Hartree–Fock": 2.383, "MP2": -0.15, "CCSD(T)": 0.012, "ZBL": 6.054, "Kr–C": 7.808, "Molière": 10.54}, {"distance_Å": 1.8, "r²SCAN": -2.285, "LDA": -3.141, "PBE0": -2.039, "ωB97M-V": -2.114, "Hartree–Fock": 0.176, "MP2": -1.96, "CCSD(T)": -1.841, "ZBL": 3.47, "Kr–C": 4.412, "Molière": 5.817}], "closest_approach": {"about": "The turning point of a head-on collision with that energy in the centre-of-mass frame, by interpolating each method's energies.", "values": [{"energy_eV": 1, "distance_Å": {"r²SCAN": 1.487, "LDA": 1.41, "PBE0": 1.501, "ωB97M-V": 1.507, "Hartree–Fock": 1.688, "MP2": 1.519, "CCSD(T)": 1.531, "ZBL": 2.299, "Kr–C": 2.347, "Molière": 2.415}, "formulas'_errors_in_%_of_r²SCAN's_distance": {"ZBL": 54.5, "Kr–C": 57.8, "Molière": 62.4}, "of_the_methods_but_Hartree–Fock": {"spread_in_%_of_r²SCAN's_distance": 8.2, "against_ZBL": "all stop the atoms closer together"}}, {"energy_eV": 3, "distance_Å": {"r²SCAN": 1.385, "LDA": 1.321, "PBE0": 1.394, "ωB97M-V": 1.401, "Hartree–Fock": 1.564, "MP2": 1.409, "CCSD(T)": 1.422, "ZBL": 1.855, "Kr–C": 1.939, "Molière": 2.028}, "formulas'_errors_in_%_of_r²SCAN's_distance": {"ZBL": 33.9, "Kr–C": 40.0, "Molière": 46.4}, "of_the_methods_but_Hartree–Fock": {"spread_in_%_of_r²SCAN's_distance": 7.3, "against_ZBL": "all stop the atoms closer together"}}, {"energy_eV": 10, "distance_Å": {"r²SCAN": 1.176, "LDA": 1.142, "PBE0": 1.178, "ωB97M-V": 1.183, "Hartree–Fock": 1.269, "MP2": 1.187, "CCSD(T)": 1.195, "ZBL": 1.431, "Kr–C": 1.516, "Molière": 1.618}, "formulas'_errors_in_%_of_r²SCAN's_distance": {"ZBL": 21.7, "Kr–C": 28.9, "Molière": 37.5}, "of_the_methods_but_Hartree–Fock": {"spread_in_%_of_r²SCAN's_distance": 4.5, "against_ZBL": "all stop the atoms closer together"}}, {"energy_eV": 30, "distance_Å": {"r²SCAN": 0.963, "LDA": 0.95, "PBE0": 0.963, "ωB97M-V": 0.965, "Hartree–Fock": 0.988, "MP2": 0.967, "CCSD(T)": 0.969, "ZBL": 1.095, "Kr–C": 1.163, "Molière": 1.261}, "formulas'_errors_in_%_of_r²SCAN's_distance": {"ZBL": 13.7, "Kr–C": 20.8, "Molière": 31.0}, "of_the_methods_but_Hartree–Fock": {"spread_in_%_of_r²SCAN's_distance": 2.0, "against_ZBL": "all stop the atoms closer together"}}, {"energy_eV": 100, "distance_Å": {"r²SCAN": 0.748, "LDA": 0.743, "PBE0": 0.748, "ωB97M-V": 0.749, "Hartree–Fock": 0.753, "MP2": 0.749, "CCSD(T)": 0.749, "ZBL": 0.78, "Kr–C": 0.828, "Molière": 0.899}, "formulas'_errors_in_%_of_r²SCAN's_distance": {"ZBL": 4.3, "Kr–C": 10.7, "Molière": 20.3}, "of_the_methods_but_Hartree–Fock": {"spread_in_%_of_r²SCAN's_distance": 0.8, "against_ZBL": "all stop the atoms closer together"}}, {"energy_eV": 300, "distance_Å": {"r²SCAN": 0.559, "LDA": 0.556, "PBE0": 0.559, "ωB97M-V": 0.559, "Hartree–Fock": 0.561, "MP2": 0.559, "CCSD(T)": 0.559, "ZBL": 0.545, "Kr–C": 0.577, "Molière": 0.609}, "formulas'_errors_in_%_of_r²SCAN's_distance": {"ZBL": -2.5, "Kr–C": 3.2, "Molière": 9.0}, "of_the_methods_but_Hartree–Fock": {"spread_in_%_of_r²SCAN's_distance": 0.5, "against_ZBL": "all stop the atoms farther apart"}}, {"energy_eV": 1000, "distance_Å": {"r²SCAN": 0.3496, "LDA": 0.3486, "PBE0": 0.3495, "ωB97M-V": 0.3497, "Hartree–Fock": 0.3504, "MP2": 0.3497, "CCSD(T)": 0.3498, "ZBL": 0.3434, "Kr–C": 0.3597, "Molière": 0.3616}, "formulas'_errors_in_%_of_r²SCAN's_distance": {"ZBL": -1.8, "Kr–C": 2.9, "Molière": 3.4}, "of_the_methods_but_Hartree–Fock": {"spread_in_%_of_r²SCAN's_distance": 0.3, "against_ZBL": "all stop the atoms farther apart"}}, {"energy_eV": 3000, "distance_Å": {"r²SCAN": 0.2139, "LDA": 0.2135, "PBE0": 0.2139, "ωB97M-V": 0.2139, "Hartree–Fock": 0.2142, "MP2": 0.2139, "CCSD(T)": 0.214, "ZBL": 0.2073, "Kr–C": 0.2136, "Molière": 0.2094}, "formulas'_errors_in_%_of_r²SCAN's_distance": {"ZBL": -3.1, "Kr–C": -0.1, "Molière": -2.1}, "of_the_methods_but_Hartree–Fock": {"spread_in_%_of_r²SCAN's_distance": 0.2, "against_ZBL": "all stop the atoms farther apart"}}]}, "momentum_transfer_cross_section": {"about": "The classical scattering integral of 1 − cos θ over the impact area, at that energy in the centre-of-mass frame, by our own quadrature. A calculated curve counts only where it's positive, so the pair's attraction is left out. The nuclear stopping is the energy that the moving atom loses to one at rest, integrated over the impact area, and so is that area times half its loss in a head-on collision. It's for the elements' mean masses, and leaves out electronic stopping.", "values": [{"energy_eV": 100, "area_Å²": {"r²SCAN": 2.07, "LDA": 2.04, "PBE0": 2.07, "ωB97M-V": 2.07, "Hartree–Fock": 2.11, "MP2": 2.08, "CCSD(T)": 2.08, "ZBL": 2.39, "Kr–C": 2.7, "Molière": 3.2}, "formulas'_errors_in_%_of_r²SCAN's_area": {"ZBL": 15.5, "Kr–C": 30.4, "Molière": 54.7}, "nuclear_stopping": {"O on K": {"energy_in_the_laboratory_eV": 141, "eV_Å²": {"r²SCAN": 120.0, "ZBL": 139.0}}, "K on O": {"energy_in_the_laboratory_eV": 344, "eV_Å²": {"r²SCAN": 293.0, "ZBL": 339.0}}}}, {"energy_eV": 300, "area_Å²": {"r²SCAN": 1.22, "LDA": 1.21, "PBE0": 1.22, "ωB97M-V": 1.22, "Hartree–Fock": 1.23, "MP2": 1.22, "CCSD(T)": 1.22, "ZBL": 1.22, "Kr–C": 1.37, "Molière": 1.58}, "formulas'_errors_in_%_of_r²SCAN's_area": {"ZBL": -0.3, "Kr–C": 12.1, "Molière": 29.5}, "nuclear_stopping": {"O on K": {"energy_in_the_laboratory_eV": 423, "eV_Å²": {"r²SCAN": 213.0, "ZBL": 212.0}}, "K on O": {"energy_in_the_laboratory_eV": 1033, "eV_Å²": {"r²SCAN": 520.0, "ZBL": 518.0}}}}, {"energy_eV": 1000, "area_Å²": {"r²SCAN": 0.546, "LDA": 0.543, "PBE0": 0.546, "ωB97M-V": 0.547, "Hartree–Fock": 0.549, "MP2": 0.547, "CCSD(T)": 0.547, "ZBL": 0.515, "Kr–C": 0.573, "Molière": 0.607}, "formulas'_errors_in_%_of_r²SCAN's_area": {"ZBL": -5.6, "Kr–C": 4.8, "Molière": 11.2}, "nuclear_stopping": {"O on K": {"energy_in_the_laboratory_eV": 1409, "eV_Å²": {"r²SCAN": 317.0, "ZBL": 299.0}}, "K on O": {"energy_in_the_laboratory_eV": 3444, "eV_Å²": {"r²SCAN": 775.0, "ZBL": 732.0}}}}, {"energy_eV": 3000, "area_Å²": {"r²SCAN": 0.216, "LDA": 0.215, "PBE0": 0.216, "ωB97M-V": 0.216, "Hartree–Fock": 0.217, "MP2": 0.216, "CCSD(T)": 0.216, "ZBL": 0.205, "Kr–C": 0.222, "Molière": 0.219}, "formulas'_errors_in_%_of_r²SCAN's_area": {"ZBL": -5.2, "Kr–C": 2.5, "Molière": 1.3}, "nuclear_stopping": {"O on K": {"energy_in_the_laboratory_eV": 4228, "eV_Å²": {"r²SCAN": 377.0, "ZBL": 357.0}}, "K on O": {"energy_in_the_laboratory_eV": 10331, "eV_Å²": {"r²SCAN": 921.0, "ZBL": 873.0}}}}]}, "electronic_states": {"about": "In r²SCAN. The screening is the energy as a share of the bare nuclei's repulsion. The spin is the excess of electrons with one spin over those with the other, or 2S. Where S² is well over S(S + 1), the determinant mixes several spin states, and its spin needn't be the true ground state's. Other methods' spins are given where their lowest configuration's differs. A dipole is positive if the second atom's end is. The next configuration's energy is over the lowest's, and is given only where one that was run lies within 1 eV. It has to differ in its numbers of σ, π, δ or φ electrons, or of doubly filled orbitals.", "values": [{"distance_Å": 0.1, "screening": 0.512, "electrons": "13 σ, 12 π, 2 δ", "spin": 3, "S²": 3.75, "highest_filled_level_eV": -2.91, "dipole_D": 2.74, "starts_tried": 23}, {"distance_Å": 0.125, "screening": 0.449, "electrons": "13 σ, 12 π, 2 δ", "spin": 3, "S²": 3.75, "highest_filled_level_eV": -2.23, "dipole_D": 2.28, "starts_tried": 22}, {"distance_Å": 0.15, "screening": 0.398, "electrons": "13 σ, 12 π, 2 δ", "spin": 3, "S²": 3.75, "highest_filled_level_eV": -1.98, "dipole_D": 1.89, "spin_in_other_methods": {"ωB97M-V": 1, "Hartree–Fock": 1, "CCSD(T)": 1}, "next_configuration_eV": 0.45, "starts_tried": 18}, {"distance_Å": 0.2, "screening": 0.313, "electrons": "13 σ, 12 π, 2 δ", "spin": 3, "S²": 3.75, "highest_filled_level_eV": -2.11, "dipole_D": 1.4, "spin_in_other_methods": {"ωB97M-V": 1, "Hartree–Fock": 1, "CCSD(T)": 1}, "next_configuration_eV": 0.2, "starts_tried": 12}, {"distance_Å": 0.25, "screening": 0.247, "electrons": "13 σ, 12 π, 2 δ", "spin": 3, "S²": 3.75, "highest_filled_level_eV": -2.42, "dipole_D": 1.1, "spin_in_other_methods": {"ωB97M-V": 1, "Hartree–Fock": 1, "CCSD(T)": 1}, "next_configuration_eV": 0.34, "starts_tried": 14}, {"distance_Å": 0.3, "screening": 0.196, "electrons": "13 σ, 12 π, 2 δ", "spin": 3, "S²": 3.75, "highest_filled_level_eV": -2.52, "dipole_D": 0.73, "spin_in_other_methods": {"ωB97M-V": 1, "Hartree–Fock": 1, "CCSD(T)": 1}, "next_configuration_eV": 0.19, "starts_tried": 14}, {"distance_Å": 0.35, "screening": 0.159, "electrons": "14 σ, 12 π, 1 δ", "spin": 1, "S²": 0.75, "highest_filled_level_eV": -4.11, "dipole_D": 2.07, "next_configuration_eV": 0.6, "starts_tried": 14}, {"distance_Å": 0.4, "screening": 0.133, "electrons": "14 σ, 12 π, 1 δ", "spin": 1, "S²": 0.75, "highest_filled_level_eV": -3.38, "dipole_D": 0.35, "starts_tried": 16}, {"distance_Å": 0.45, "screening": 0.112, "electrons": "14 σ, 12 π, 1 δ", "spin": 1, "S²": 0.75, "highest_filled_level_eV": -1.82, "dipole_D": -1.38, "next_configuration_eV": 0.76, "starts_tried": 8}, {"distance_Å": 0.5, "screening": 0.0953, "electrons": "15 σ, 12 π", "spin": 1, "S²": 0.75, "highest_filled_level_eV": -2.86, "dipole_D": 0.76, "next_configuration_eV": 0.47, "starts_tried": 8}, {"distance_Å": 0.6, "screening": 0.065, "electrons": "15 σ, 12 π", "spin": 1, "S²": 0.75, "highest_filled_level_eV": -2.63, "dipole_D": 0.5, "starts_tried": 8}, {"distance_Å": 0.7, "screening": 0.0422, "electrons": "15 σ, 12 π", "spin": 1, "S²": 0.75, "highest_filled_level_eV": -2.41, "dipole_D": -0.08, "starts_tried": 8}, {"distance_Å": 0.8, "screening": 0.0271, "electrons": "15 σ, 12 π", "spin": 1, "S²": 0.75, "highest_filled_level_eV": -2.23, "dipole_D": -0.09, "starts_tried": 8}, {"distance_Å": 0.9, "screening": 0.0174, "electrons": "15 σ, 12 π", "spin": 1, "S²": 0.75, "highest_filled_level_eV": -2.14, "dipole_D": 0.39, "starts_tried": 8}, {"distance_Å": 1.0, "screening": 0.0113, "electrons": "15 σ, 12 π", "spin": 1, "S²": 0.75, "highest_filled_level_eV": -2.11, "dipole_D": 0.85, "starts_tried": 6}, {"distance_Å": 1.1, "screening": 0.00737, "electrons": "15 σ, 12 π", "spin": 1, "S²": 0.75, "highest_filled_level_eV": -2.18, "dipole_D": 1.05, "starts_tried": 6}, {"distance_Å": 1.2, "screening": 0.00485, "electrons": "15 σ, 12 π", "spin": 1, "S²": 0.75, "highest_filled_level_eV": -2.48, "dipole_D": 1.39, "starts_tried": 6}, {"distance_Å": 1.3, "screening": 0.00309, "electrons": "15 σ, 12 π", "spin": 1, "S²": 0.75, "highest_filled_level_eV": -3.02, "dipole_D": 2.22, "starts_tried": 6}, {"distance_Å": 1.4, "screening": 0.00171, "electrons": "15 σ, 12 π", "spin": 1, "S²": 0.75, "highest_filled_level_eV": -3.7, "dipole_D": 3.18, "starts_tried": 5}, {"distance_Å": 1.5, "screening": 0.000544, "electrons": "15 σ, 12 π", "spin": 1, "S²": 0.75, "highest_filled_level_eV": -4.44, "dipole_D": 4.06, "starts_tried": 6}, {"distance_Å": 1.6, "screening": -0.000444, "electrons": "15 σ, 12 π", "spin": 1, "S²": 0.75, "highest_filled_level_eV": -5.12, "dipole_D": 4.81, "starts_tried": 6}, {"distance_Å": 1.8, "screening": -0.00188, "electrons": "15 σ, 12 π", "spin": 1, "S²": 0.76, "highest_filled_level_eV": -4.6, "dipole_D": 6.09, "next_configuration_eV": 0.99, "starts_tried": 6}]}, "convergence_with_the_basis": [{"distance_Å": 0.2, "r²SCAN_eV": {"double_zeta": 3443.6, "triple_zeta": 3429.2, "quadruple_zeta": 3427.8}, "triple_over_quadruple_in_%": 0.0}, {"distance_Å": 0.6, "r²SCAN_eV": {"double_zeta": 241.6, "triple_zeta": 237.1, "quadruple_zeta": 236.9}, "triple_over_quadruple_in_%": 0.1}, {"distance_Å": 1.0, "r²SCAN_eV": {"double_zeta": 25.72, "triple_zeta": 24.63, "quadruple_zeta": 24.57}, "triple_over_quadruple_in_%": 0.2}, {"distance_Å": 1.4, "r²SCAN_eV": {"double_zeta": 2.924, "triple_zeta": 2.671, "quadruple_zeta": 2.641}, "triple_over_quadruple_in_%": 1.1}], "against_VASP": {"about": "How close VASP's PAW files can come. These are other runs than those above: r²SCAN without spin and with Fermi smearing of 0.3 eV, for the pair and its atoms, so that both codes treat spin and occupations alike. The values are free energies. VASP had its PBE-made files, a cubic box of 11 Å and the stated cutoff. Its error is against PySCF with all electrons, and includes those of its frozen cores, its overlapping spheres, its cutoff and its box, and that of PySCF's basis. The box's reached 3.5% in tests with Cs, at 3 eV. VASP's error is given as a percentage only where the all-electron repulsion is over 3 eV. A null is a run that didn't converge or finish, as VASP's may not where its spheres overlap far.", "values": [{"distance_Å": 0.6, "all_electrons_eV": 235.4, "VASP_eV": {"O and K_pv at 400 eV": 290.1, "O and K_sv at 400 eV": 249.7, "O_h_GW and K_sv_GW at 900 eV": 282.7}, "error_in_%": {"O and K_pv at 400 eV": 23.2, "O and K_sv at 400 eV": 6.1, "O_h_GW and K_sv_GW at 900 eV": 20.1}}, {"distance_Å": 0.7, "all_electrons_eV": 130.3, "VASP_eV": {"O and K_pv at 400 eV": 187.7, "O and K_sv at 400 eV": 147.3, "O_h_GW and K_sv_GW at 900 eV": 167.6}, "error_in_%": {"O and K_pv at 400 eV": 44.1, "O and K_sv at 400 eV": 13.1, "O_h_GW and K_sv_GW at 900 eV": 28.6}}, {"distance_Å": 0.8, "all_electrons_eV": 72.43, "VASP_eV": {"O and K_pv at 400 eV": 122.2, "O and K_sv at 400 eV": 89.16, "O_h_GW and K_sv_GW at 900 eV": 94.35}, "error_in_%": {"O and K_pv at 400 eV": 68.7, "O and K_sv at 400 eV": 23.1, "O_h_GW and K_sv_GW at 900 eV": 30.3}}, {"distance_Å": 0.9, "all_electrons_eV": 40.64, "VASP_eV": {"O and K_pv at 400 eV": 79.91, "O and K_sv at 400 eV": 54.33, "O_h_GW and K_sv_GW at 900 eV": 50.92}, "error_in_%": {"O and K_pv at 400 eV": 96.6, "O and K_sv at 400 eV": 33.7, "O_h_GW and K_sv_GW at 900 eV": 25.3}}, {"distance_Å": 1.0, "all_electrons_eV": 23.03, "VASP_eV": {"O and K_pv at 400 eV": 52.3, "O and K_sv at 400 eV": 32.69, "O_h_GW and K_sv_GW at 900 eV": 27.09}, "error_in_%": {"O and K_pv at 400 eV": 127.1, "O and K_sv at 400 eV": 41.9, "O_h_GW and K_sv_GW at 900 eV": 17.6}}, {"distance_Å": 1.1, "all_electrons_eV": 13.12, "VASP_eV": {"O and K_pv at 400 eV": 34.03, "O and K_sv at 400 eV": 19.3, "O_h_GW and K_sv_GW at 900 eV": 14.67}, "error_in_%": {"O and K_pv at 400 eV": 159.4, "O and K_sv at 400 eV": 47.2, "O_h_GW and K_sv_GW at 900 eV": 11.8}}, {"distance_Å": 1.2, "all_electrons_eV": 7.335, "VASP_eV": {"O and K_pv at 400 eV": 21.69, "O and K_sv at 400 eV": 11.07, "O_h_GW and K_sv_GW at 900 eV": 7.995}, "error_in_%": {"O and K_pv at 400 eV": 195.7, "O and K_sv at 400 eV": 50.9, "O_h_GW and K_sv_GW at 900 eV": 9.0}}, {"distance_Å": 1.3, "all_electrons_eV": 3.72, "VASP_eV": {"O and K_pv at 400 eV": 13.19, "O and K_sv at 400 eV": 5.861, "O_h_GW and K_sv_GW at 900 eV": 4.003}, "error_in_%": {"O and K_pv at 400 eV": 254.6, "O and K_sv at 400 eV": 57.6, "O_h_GW and K_sv_GW at 900 eV": 7.6}}, {"distance_Å": 1.4, "all_electrons_eV": 1.264, "VASP_eV": {"O and K_pv at 400 eV": 7.29, "O and K_sv at 400 eV": 2.451, "O_h_GW and K_sv_GW at 900 eV": 1.371}}, {"distance_Å": 1.5, "all_electrons_eV": -0.492, "VASP_eV": {"O and K_pv at 400 eV": 3.247, "O and K_sv at 400 eV": 0.179, "O_h_GW and K_sv_GW at 900 eV": -0.452}}, {"distance_Å": 1.6, "all_electrons_eV": -1.758, "VASP_eV": {"O and K_pv at 400 eV": 0.543, "O and K_sv at 400 eV": -1.353, "O_h_GW and K_sv_GW at 900 eV": -1.731}}, {"distance_Å": 1.8, "all_electrons_eV": -3.306, "VASP_eV": {"O and K_pv at 400 eV": -2.401, "O and K_sv at 400 eV": -3.126, "O_h_GW and K_sv_GW at 900 eV": -3.273}}]}, "run_times": ["a free atom's levels in PySCF, in r²SCAN and then Hartree–Fock, to choose its frozen core, 2 runs (1 atoms): 2 to 3 s each on 16 vCPUs (AMD EPYC).", "all-electron runs of a free atom in PySCF: a search of its configurations in r²SCAN, and then LDA, PBE0, ωB97M-V, Hartree–Fock, MP2 and CCSD(T), 2 runs (1 atoms): 5 to 16 s each on 16 vCPUs (AMD EPYC).", "all-electron runs of the pair at each distance in PySCF: a search of its configurations in r²SCAN, and then LDA, PBE0, ωB97M-V, Hartree–Fock, MP2 and CCSD(T) (2 atoms): 908 s on 16 vCPUs (AMD EPYC).", "a search of the pair's configurations, in all-electron Hartree–Fock in PySCF (2 atoms): 59 s on 16 vCPUs (AMD EPYC).", "all-electron r²SCAN single points without spin in PySCF, of the pair and its atoms (2 atoms): 44 s on 16 vCPUs (AMD EPYC)."]}